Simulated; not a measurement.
{"formula": "Y2Pd2Al", "space_group": "C2/c", "property": "optical response and colour of a metal", "method": {"name": "r²SCAN", "program": "dft", "known_error": "In our tests on 21 metals, its reflectance near 633 nm missed the measured one by 4 percentage points in the median, but by 19 to 28 in copper, TiN and AuAl₂, and in an earlier test by 38 in VN."}, "notes": ["The spectrum is that of independent particles, without local fields or spin–orbit coupling. The free electrons' damping isn't calculated, but taken as 0.1 eV. The transitions between bands are smeared by 0.1 eV, and their lifetimes, which would smooth peaks and dips, are left out.", "A reflectance is a flat surface's at normal incidence, and the colour is that of its mirror reflection in daylight. They and ε are means over polarisations. The film is free-standing and has that mean ε, and the sunlight is AM1.5G. The sphere is far smaller than the wavelength, and a value for a range is a mean over photon energy.", "The lowest plasmon is taken as the first energy at which ε₁ rises through zero with an ε₂ under 2, or under 5 if that zero is sharp. The strongest peak of energy loss can lie far higher. Over 8 eV ε₁ often grazes zero, so the plasmon can be many eV wide, and another zero could have counted. Its energy hasn't been tested against measurement."], "caution": "The crystal's structure or ground state is in some doubt; see the notes after the results.", "values": {"unscreened_plasma_energy_of_free_electrons_eV": 3.07, "least_unscreened_plasma_energy_over_polarisations_eV": 2.45, "polarisation_of_plasmon_and_onset": "in the direction in which the crystal conducts best", "lowest_plasmon_eV": 12.53, "interband_onset_eV": null, "reflectance_percent": {"450 nm": 43, "550 nm": 59, "633 nm": 65, "650 nm": 66}, "permittivity_at_633_nm": {"ε1": -9.0, "ε2": 14}, "interband_ε2": {"0.5 eV": 80, "0.75 eV": 57, "1 eV": 44, "1.25 eV": 34, "1.5 eV": 25, "2 eV": 13, "3 eV": 6.2, "5 eV": 6.9}, "plasmonic_quality_−ε1/ε2_at_633_nm": 0.66, "colour_CIELAB": {"L*": 81, "a*": -1, "b*": 15, "C*": 15}, "sunlight_absorbed_by_an_opaque_piece_percent": 37, "daylight_through_a_10_nm_film_percent": 36, "width_of_hyperbolic_range_eV": 0.0, "absorption_of_a_small_sphere_in_water_um2_per_um3": {"400 to 700 nm": 28, "700 to 1350 nm": 4.4}, "mean_interband_ε2_from_800_to_2500_nm": 45}, "structure": {"cell": {"a": 9.816, "b": 5.543, "c": 7.911, "beta": 104.38}, "sites": [["Y", "8f", 0.1498, 0.1454, 0.1499], ["Pd", "8f", 0.129, 0.3673, 0.5], ["Al", "4e", 0, 0.6564, 0.25]], "relaxed_in": "r²SCAN", "starting_structure": "a calculated one from the Alexandria database"}, "ground_state": {"method": "r²SCAN", "program": "dft", "energy_above_hull_meV_per_atom": 24, "magnetic_order": "none"}, "notes_on_the_results": {"notes": ["The free electrons' plasma energy is 3.07 eV (3.7 perpendicular to the ab plane, 3.0 along b and 2.5 along a). The plasmon is given for light polarised in the direction in which the crystal conducts best. That polarisation's ε₁ first rises through zero at 2.81 eV, but with an ε₂ of 5.1 that is too damped to count as a plasmon. The lowest zero that is sharp, or has little loss, is the plasmon at 12.53 eV.", "Up to 8 eV, the mean ε₂ of the transitions between bands has a local peak of 11 at 4.0 eV. For light polarised in the direction in which the crystal conducts best, the ε₂ of the transitions between bands is already over 1 at 0.3 eV, the lowest energy that is looked at, so no onset is given. A clear window, in which it stays under 1 just above the plasmon, is looked for only where the plasmon lies under 5 eV.", "At 633 nm, depending on the polarisation, the reflectance runs from 63 to 69%, a contrast of 6 points.", "Between 0.5 and 5 eV, a small sphere of it in water absorbs with its most prominent peak at 2.69 eV, where its cross-section for each volume is 39 μm² per μm³ and ε is −1.2 + 5.1i for the polarisation that absorbs most. By 5 eV that cross-section has risen further, to 66. The sphere's plasmon needs ε₁ near −3.5 and a small ε₂.", "From 2.81 eV to 4.17 eV, ε₁ is negative for one polarisation and positive for another, and that is the widest of several such stretches. But to count as hyperbolic it has to be larger in size than ε₂ in both, and no such range is 0.05 eV wide. Within that stretch it comes nearest at 3.06 eV, where ε is −2.7 + 7.5i along a and 1.9 + 5.4i perpendicular to the ab plane.", "The remaining notes are on the crystal's structure and ground state.", "Learned potentials relaxed some other structures of this formula and put them higher, and DFT didn't calculate them, so one may still be lower."]}, "run_times": {"this_property": ["r²SCAN single point with independent-particle optics (10 atoms, 300 k-points, 150-point k-mesh for the optics, 162 bands, k·p interpolation between the k-points): 48 s on 16 vCPUs (AMD EPYC)."]}}